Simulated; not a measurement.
{"formula": "Nd3Ti4O12", "space_group": "Pnma", "property": "refractive index and optical absorption", "method": {"name": "r²SCAN+U by independent particles, moved to HSE06's gap, without excitons, local fields, phonons or spin–orbit coupling", "program": "our DFT code", "known_error": "We have no test on magnets or with 4f electrons held in the core, and in our tests on 54 other crystals with direct gaps over 1.2 eV, it missed the refractive index measured below the gap by 3% on average."}, "notes": ["In a magnet one shift for all transitions is crude, and those within an ion's own shell, which colour many such crystals, are missing. The 4f electrons of Nd are held in the core, so every transition from or to them is missing, and the real crystal can absorb light below these onsets.", "HSE06 can hold up moments and open a false gap in a compound that is really a metal, as many with one d electron or a mixed valence are.", "The onsets share the error of HSE06's gap. In our tests on seven magnetic oxides of Ti or V, HSE06's gap was 0.9 to 2.2 eV wider than the measured one.", "The remaining notes are on the crystal's structure and ground state.", "Nd is calculated as trivalent, with its 4f electrons held in the core, so their moment and levels are left out. Its PAW file is pslibrary's, regenerated with an added f projector that was set by agreement with VASP.", "r²SCAN+U can choose the wrong magnetic order, or give one to a crystal that really has none.", "A U can give moments to a compound with one d electron that really has none, as it does the metal SrVO₃, and VO₂, whose ions really pair."], "caution": "The crystal's structure or ground state is in some doubt; see the notes after the results.", "values": {"refractive_index_at_long_wavelengths": 2.35, "electronic_permittivity": 5.53, "refractive_index_at_589_nm": 1.88, "refractive_index_at_589_nm_by_polarisation": {"along a": 1.04, "along b": 2.33, "along c": 2.25}, "birefringence_at_long_wavelengths": 0.277, "birefringence_at_589_nm": 1.294, "abbe_number": null, "onset_of_direct_absorption_at_1_per_μm_eV": 1.56, "onset_above_band_gap_eV": 0.18, "onset_of_direct_absorption_at_10_per_μm_eV": 1.86, "direct_absorption_at_589_nm_per_μm": 18, "efficiency_of_an_ideal_solar_cell_0.5_μm_thick_by_direct_absorption_percent": 24.0}, "structure": {"cell": {"a": 22.159, "b": 7.611, "c": 5.446}, "sites": [["Nd", "4c", 0.0277, 0.25, 0.0448], ["Nd", "4c", 0.177, 0.25, 0.5784], ["Nd", "4c", 0.2984, 0.25, 0.0646], ["Ti", "8d", 0.0606, 0.5113, 0.5487], ["Ti", "8d", 0.1772, 0.5011, 0.0644], ["O", "4c", 0.0699, 0.25, 0.4715], ["O", "4c", 0.1931, 0.25, 0.1519], ["O", "4c", 0.3135, 0.25, 0.5047], ["O", "4c", 0.4377, 0.25, 0.1627], ["O", "8d", 0.0127, 0.5381, 0.2511], ["O", "8d", 0.1142, 0.0602, 0.8663], ["O", "8d", 0.1419, 0.5309, 0.381], ["O", "8d", 0.2376, 0.0382, 0.8016]], "relaxed_in": "r²SCAN+U (U = 1.4 eV on Ti)", "starting_structure": "a calculated one from the Materials Project"}, "ground_state": {"method": "r²SCAN+U", "program": "our DFT code", "energy_above_hull_meV_per_atom": 0, "magnetic_order_without_4f_moments": "antiferromagnetic", "kind_of_order_is_decided_in_this_method": false}, "notes_on_the_results": {"notes": ["Every transition is moved up by 0.60 eV, which makes the least direct gap 1.47 eV, as in HSE06. The band gap in HSE06 is 1.38 eV, and without phonons nothing is absorbed between the two.", "The transition across r²SCAN+U's least direct gap, at Γ, is weak: its Kane energy 2|p|²/m is 0.01 eV, as a mean over polarisations (0.03 along a, 0.00 along b and 0.01 along c). That is summed over the 2 transitions within about 0.03 eV of the lowest. No transition at that point up to 3.0 eV higher has a mean Kane energy of 1 eV.", "Some polarisation reaches 1 per μm at 1.52 eV, and each has done so by 2.68 eV. But they don't all reach it at once until 4.26 eV. By axis, it is first reached at 1.52 eV along a, 2.67 eV along b and 1.73 eV along c.", "Up to 8 eV, the mean ε₂, smoothed by 0.1 eV, has peaks of 4.4 at 1.9 eV and 6.2 at 5.8 eV.", "Light of 589 nm lies above the direct gap, so the index there is the real part of a complex one, which we haven't tested and which can change fast with the wavelength. The mean index doesn't rise from 656 nm to 486, where it is 2.97 and 2.08, so it has no Abbe number.", "The mean indices, the absorption, its onsets and the efficiency are from n and k averaged over the three principal polarisations, whose permittivities are the eigenvalues of the complex tensor. The electronic permittivity is the mean of those eigenvalues in the static limit, and so needn't be the mean index squared. At 589 nm the three polarisations have indices of 1.04, 2.25 and 2.33, and coefficients 4πk/λ of 48, 3.9 and 0.66 per μm. Where the polarisations differ much, a real film or powder can be far from their mean, depending on its grains' size and orientation. Strong transitions at lower photon energies push at least one polarisation's ε₁ near or below zero there. Local fields and those transitions' lifetimes would move and weaken that resonance, so the values at this wavelength are only rough.", "Sunlight (AM1.5G) offers 33.5 mA/cm² above the band gap of 1.38 eV, of which a film 500 nm thick on a mirror, with no reflection at its front, absorbs 24.2 by direct transitions. With only the radiative loss of a perfect absorber with that gap, a film's efficiency would be 24.0%.", "The remaining notes are on the crystal's structure and ground state.", "Learned potentials relaxed some other structures of this formula and put them higher, and DFT didn't calculate them, so one may still be lower.", "The magnetic order is undecided, since the lowest states are too close to rank with confidence.", "The gap depends on the order: in r²SCAN+U and on the same k-points, another state, with a net moment of 0.5 μB per formula unit, has a gap that is 0.09 eV narrower."]}, "run_times": {"this_property": ["Our DFT code, HSE06 single point with band energies (76 atoms, 9 k-points, bands at 1 k-point, spin-polarised): 21 min on 32 vCPUs (Intel Xeon).", "Our DFT code, r²SCAN+U single point with independent-particle optics (76 atoms, 48 k-points, 24-point k-mesh for the optics, 652 bands, k·p interpolation between the k-points, spin-polarised): 4.7 min on 16 vCPUs (AMD EPYC).", "Our DFT code, r²SCAN+U single point with independent-particle optics (76 atoms, 48 k-points, 1 k-point for the optics, 234 empty bands, spin-polarised): 9.1 min on 16 vCPUs (Intel Xeon).", "Together these used 15 vCPU-hours."]}}